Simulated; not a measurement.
{"formula": "LaCrSe3", "space_group": "Pnma", "property": "vacancy", "of": {"defect": "Cr vacancy", "charge": 0}, "method": {"name": "r²SCAN supercell, relaxed in a fixed cell", "program": "dft", "known_error": "In 25 pure metals the vacancy's energy was 0.3 eV from the measured one on average and up to 1.1 eV off, and five vacancies other than O's in compounds with a gap were 0.2 to 1.1 eV too low; no alloy or metallic compound was checked, and of magnetic compounds only two oxides, whose O vacancies were 0.3 and 0.9 eV too high."}, "notes": ["It is in an antiferromagnetic supercell of 120 atoms that repeats every 12.0 Å.", "In the compound the chemical potential of Cr is at most its element's, and wherever it is lower, the vacancy costs less by as much.", "This functional tends to spread holes that may really be localised, with a distortion and a deep level, and no starting structure was made to localise a single one.", "Only the neutral defect was calculated, though in a crystal with a gap a charged one may cost less.", "The remaining notes are on the crystal's structure and ground state.", "r²SCAN can choose the wrong magnetic order, or give one to a crystal that really has none."], "caution": "Some of these results are doubtful; see the notes after them.", "values": {"formation_energy_with_its_atom_put_in_its_element_eV": 2.91, "the_same_with_no_atom_moved_eV": 3.47, "element_as": "antiferromagnetic bcc Cr (space group Im-3m)", "change_of_net_moment_muB": 4.2}, "structure": {"cell": {"a": 8.256, "b": 3.997, "c": 13.824}, "sites": [["La", "4c", 0.091, 0.25, 0.1717], ["Cr", "4c", 0.3394, 0.25, 0.9482], ["Se", "4c", 0.1931, 0.25, 0.788], ["Se", "4c", 0.3396, 0.25, 0.5054], ["Se", "4c", 0.487, 0.25, 0.1066]], "relaxed_in": "r²SCAN", "starting_structure": "a calculated one from the Materials Project"}, "ground_state": {"method": "r²SCAN", "program": "dft", "energy_above_hull_meV_per_atom": 0, "magnetic_order": "antiferromagnetic"}, "notes_on_the_results": {"notes": ["A magnetic order or a slight distortion makes its Cr atoms unlike, and this is the cheapest that was calculated.", "Relaxing moves the nearest atoms: 6 Se by 0.08 Å outwards on average.", "The crystal's gap in r²SCAN is 0.34 eV, and the vacancy leaves 3.0 holes in the valence band or near it. Electrons or holes crowd the band of so small a cell, and an estimate of that, 0.54 eV, has been taken off the energy. Even so, the vacancy's energy can lie 0.5 eV from a lone one's.", "A learned potential (PET-OMat) gave DFT its first guesses, and found no other low minimum by pushing the atoms around this vacancy. 16 further starting structures for DFT had a new bond between two of the vacancy's anions, or one anion moved into the empty site. Those gave no clearly lower form. Also relaxed: another Cr from its first guess, 0.03 eV higher (its largest move is La's 0.23 Å); Cr from a starting structure with bonded anions, 0.32 eV higher (its largest move is Se's 0.56 Å and its shortest new contact is Se–Se at 2.47 Å); another Cr from a starting structure with bonded anions, 0.33 eV higher (its largest move is Se's 0.56 Å and its shortest new contact is Se–Se at 2.47 Å); Cr from a starting structure with an anion in the empty site, 1.01 eV higher; another Cr from a starting structure with an anion in the empty site, 1.02 eV higher; another Cr from a starting structure with an anion in the empty site, 1.77 eV higher; Cr from a starting structure with an anion in the empty site, 1.78 eV higher; Cr from a starting structure with an anion in the empty site, 1.85 eV higher; another Cr from a starting structure with an anion in the empty site, 1.87 eV higher. A hybrid might put the form with bonded anions lowest, since a functional without exact exchange favours holes that are spread out. HSE with 34.5% exact exchange and spin–orbit coupling puts the Te–Te pair of CdTe's Cd vacancy 0.52 eV under the tetrahedral form (Kavanagh et al., arXiv:2103.00984).", "The remaining notes are on the crystal's structure and ground state.", "Without a U, the gap in r²SCAN of a compound with moments on an open d shell can be several times too narrow."]}, "run_times": {"this_property": ["The learned potential PET-OMat, relaxations of a supercell with a vacancy (119 atoms, 2 defect positions): 39 s on 16 vCPUs (Intel Xeon).", "r²SCAN relaxation in a fixed cell, 19 runs (6 k-points, spin-polarised): from 4.9 min (120 atoms, 5 steps) to 25 min (119 atoms, 21 steps) on 16 vCPUs (AMD EPYC), summing to 3.7 h.", "r²SCAN single point, 24 runs (spin-polarised): from 26 s (40 atoms, 18 k-points) to 9.7 min (119 atoms, 16 k-points) on 16 vCPUs (AMD EPYC), summing to 90 min.", "Together these used 84 vCPU-hours.", "Its runs, timed or not, include those on the perfect crystal, but not any shared ones behind its element's energy."]}}